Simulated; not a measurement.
{"property": "core-level binding energies and their shifts (XPS)", "surface": "bare Ru(0001)", "species": "What this step leaves on the surface.", "step": "Dissociative adsorption, on bare Ru(0001): Cu(acac)₂ dissociates at its bond to acac", "equation": "Cu(acac)₂ → Cu(acac)* + acac*", "notation": "A star marks what is bound to the surface. acac is acetylacetonato.", "molecules": ["Cu(acac)₂, bis(acetylacetonato)copper"], "structure_from": "r²SCAN+rVV10 in our DFT code relaxed it, after a search with a learned potential. In that functional the step's energy is -3.59 eV, where a negative one is downhill. That doesn't show that the step occurs, and the product may have lower forms.", "series": ["Core levels after a step on several surfaces: Cu(acac)₂ dissociates at its bond to acac, changing the surface"], "slab": "The slab was cut from the bulk crystal, with 4 atomic layers. The lowest 2 are held at the bulk's places. Here its cell has 64 Ru, Cu, 10 C, 4 O and 14 H in all, on 1.01 nm², which makes 0.99 of the added species per nm².", "definition": "A binding energy is the energy that takes one electron out of that atom's core shell, with the other electrons relaxed and the nuclei held, as in the main line of an X-ray photoelectron spectrum (XPS). It counts from the Fermi level. For a shift from a gas, the clean face's work function is added. A shift is this line less the other, so that a positive one is a higher binding energy. Its initial-state part is the change in the depth of the shell's Kohn–Sham level without a hole, and its final-state part is the rest, which is negative where the hole is better screened. Satellites, multiplets and vibrations are left out.", "method": "Plane-wave PAW DFT in VASP 6.6.1, in r²SCAN, RPBE and PBEsol, all on that one structure, with a cutoff of 450 eV, real-space projectors, Gaussian smearing of 0.15 eV, a shifted 3×3 mesh, and the Coulomb kernel cut off across the vacuum. The PAW files are Ru, Cu, C, O and H. Each energy is the difference of two self-consistent total energies, with and without the hole (ΔSCF). The hole is spherical and has no spin, and the rest of the core is frozen. The runs have no spin. The electron goes to the Fermi level. Our own classical correction, for a charge and its mirror image with the calculated dipole, takes out the repulsion of the hole's periodic images. Charges are Bader's, from critic2, and count the hole's own. They're only a rough guide to a shift, since a hole makes its atom's basin swell, and the border between two atoms of one element moves easily. So a species' gain of Bader electrons overstates what the hole draws from the slab, most of all where its atom is bonded to the surface. A bond here is a distance within about 0.4 Å of the sum of two covalent radii.", "scale": "The calculation gives only differences, so each functional is made to match one measured line of each element, which no shift depends on: Cu 2p3/2 at 932.7 eV from the Fermi level in copper (as given by the X-Ray Data Booklet); O 1s at 539.9 eV in H2O gas (as given by Ozaki et al., 2016); C 1s at 290.84 eV in CH4 gas (as given by Wang and Chong, 2025); Ru 3d5/2 at 280 eV from the Fermi level in ruthenium (as given by the X-Ray Data Booklet).", "known_errors": "Our lab check was on faces of metals, clean and with atoms or small molecules. r²SCAN missed 19 measured shifts of the substrate's own top atoms by 0.07 eV on average, or 20% of their mean size (RPBE by 0.06 eV and PBEsol by 0.06 eV), and by 0.1 at most, and had the right sign in 15 of the 15 of 0.2 eV or more. It missed 34 binding energies by 0.20 eV on average, or 0.05% (RPBE by 0.26 eV and PBEsol by 0.27 eV), and by 0.7 at most. In a change of those from one species or surface to another it missed by 0.29 eV, or 23% of the changes' mean size. That met our own marks. It had no case like this one, with such a species on this sort of substrate, so these values' errors may be larger. A transition metal's own line in a compound is less sure: r²SCAN missed 6 measured shifts of Ti, Cr, Fe and Co between gases by 0.45 eV on average, or 18% (HSE06 by 0.30 eV). The scale of Cu is set in a metallic crystal, and carries over to other materials less well. On such scales r²SCAN's binding energies of gases were off from measurements by -0.1 to +0.1 eV for Sn, -1.2 to -0.3 eV for Ti, -1.1 to -0.3 eV for Cr, +0.3 to +0.4 eV for Fe and +0.2 to +0.9 eV for Co (at most 0.3%), and no other element was tested. A distance between such a line and another element's has that error too, and shifts between like compounds should be surer. On the molecules by which we chose the PAW files, r²SCAN's shifts differed on average from those of all-electron PySCF, whose whole core relaxes, by 0.09 eV for Cu (16%; 3 molecules; 0.10 eV in the final-state part alone), 0.03 eV for O (2%; 8 molecules; 0.05 eV in the final-state part alone), 0.05 eV for C (1%; 10 molecules; 0.03 eV in the final-state part alone) and 0.34 eV for Ru (5%; 3 molecules; 0.07 eV in the final-state part alone). In tests on Al, Cu or Ru, a line moved by 0.02 eV on average and 0.07 at most with the holes twice as far apart, at the same coverage (6 holes, in PBEsol); by 0.01 eV on average and 0.02 at most with a finer k-mesh (6 holes, in PBEsol); by 0.04 eV on average and 0.14 at most with a cutoff of 600 eV and exact projectors (6 holes, in r²SCAN). At the top of a tall species the holes' distance moved one by 0.11 eV. No thicker slab of a metal was tested. No shift of a surface species from a free molecule was checked against measurements, and such a one also has the error of the face's vacuum level. The lines are for this coverage, and include the field of the species in the other cells. In three PBEsol tests outside metals, a quarter of the coverage moved a line by 0.14 to 0.37 eV, or 14 to 27% of the species' change to the vacuum level. A line also depends on its structure: bonds 0.02 Å shorter moved one molecule's Hf 4f by 0.22 eV.", "not_calculated": "The lines of 4 further sorts of atom in or beside the species.", "substrate": {"about": "Its own lines are of a hole in a supercell of 96 atoms of the bulk crystal, at the slab's calculated lattice. The scales' crystals have lattices of their own, so even a pure metal's line can differ a little from the one that sets its scale.", "binding_energy_eV": {"Ru 3d5/2": {"r²SCAN": 279.99, "RPBE": 280.0, "PBEsol": 279.99}}, "clean_face's_work_function_eV": {"r²SCAN": 5.05, "RPBE": 4.87, "PBEsol": 5.17}, "work_function_with_the_species_in_r²SCAN_eV": 3.48}, "lines": [{"line": "Cu 2p3/2", "atom": "Cu1", "which_is": "Cu in C5H7CuO2, bonded to O, and to 3 Ru of the surface", "atoms_like_it_with_itself": 1, "bond_lengths_ang": {"O": [1.9], "surface Ru": [2.44, 2.57, 2.58]}, "height_over_the_clean_face's_outermost_heavy_atom_ang": 2.0, "binding_energy_eV": {"r²SCAN": 932.11, "RPBE": 932.11, "PBEsol": 932.1}, "shifts": [{"from": "free Cu(hfac)(vtms)'s Cu bonded to 2 O and 2 C", "eV": {"r²SCAN": -2.52, "RPBE": -2.57, "PBEsol": -2.43}, "initial-state_part_in_r²SCAN_eV": 0.13, "final-state_part_in_r²SCAN_eV": -2.65}], "in_r²SCAN": {"bader_charge_without_and_with_the_hole_e": [0.34, 0.71], "species'_gain_of_bader_electrons_with_the_hole": 0.71, "correction_for_the_hole's_images_already_included_eV": 0.0}}, {"line": "O 1s", "atom": "O2", "which_is": "O in C5H7O2, bonded to C, and to Ru of the surface", "atoms_like_it_with_itself": 1, "bond_lengths_ang": {"C": [1.31], "surface Ru": [2.03]}, "height_over_the_clean_face's_outermost_heavy_atom_ang": 2.0, "binding_energy_eV": {"r²SCAN": 530.54, "RPBE": 530.54, "PBEsol": 530.69}, "shifts": [{"from": "free H2O's O bonded to 2 H", "eV": {"r²SCAN": -4.31, "RPBE": -4.5, "PBEsol": -4.04}, "initial-state_part_in_r²SCAN_eV": 0.93, "final-state_part_in_r²SCAN_eV": -5.24}], "in_r²SCAN": {"bader_charge_without_and_with_the_hole_e": [-1.1, -0.7], "species'_gain_of_bader_electrons_with_the_hole": 0.78, "correction_for_the_hole's_images_already_included_eV": 0.0}}, {"line": "O 1s", "atom": "O3", "which_is": "O in C5H7O2, bonded to C, and to Ru of the surface", "atoms_like_it_with_itself": 1, "bond_lengths_ang": {"C": [1.25], "surface Ru": [2.13]}, "height_over_the_clean_face's_outermost_heavy_atom_ang": 2.1, "binding_energy_eV": {"r²SCAN": 531.3, "RPBE": 531.22, "PBEsol": 531.37}, "shifts": [{"from": "free H2O's O bonded to 2 H", "eV": {"r²SCAN": -3.55, "RPBE": -3.81, "PBEsol": -3.35}, "initial-state_part_in_r²SCAN_eV": 1.74, "final-state_part_in_r²SCAN_eV": -5.29}], "in_r²SCAN": {"bader_charge_without_and_with_the_hole_e": [-1.16, -0.76], "species'_gain_of_bader_electrons_with_the_hole": 0.81, "correction_for_the_hole's_images_already_included_eV": 0.0}}, {"line": "C 1s", "atom": "C4", "which_is": "C in C5H7O2, bonded to O and 2 C, and to Ru of the surface", "atoms_like_it_with_itself": 1, "bond_lengths_ang": {"O": [1.31], "C": [1.46, 1.5], "surface Ru": [2.38]}, "height_over_the_clean_face's_outermost_heavy_atom_ang": 2.1, "binding_energy_eV": {"r²SCAN": 285.96, "RPBE": 285.88, "PBEsol": 286.04}, "shifts": [{"from": "free CH4's C bonded to 4 H", "eV": {"r²SCAN": 0.16, "RPBE": -0.09, "PBEsol": 0.38}, "initial-state_part_in_r²SCAN_eV": 4.6, "final-state_part_in_r²SCAN_eV": -4.44}], "in_r²SCAN": {"bader_charge_without_and_with_the_hole_e": [0.67, -0.47], "species'_gain_of_bader_electrons_with_the_hole": 0.95, "correction_for_the_hole's_images_already_included_eV": 0.0}}, {"line": "C 1s", "atom": "C5", "which_is": "C in C5H7CuO2, bonded to H and 2 C, and to Ru of the surface", "atoms_like_it_with_itself": 1, "bond_lengths_ang": {"H": [1.09], "C": [1.43, 1.45], "surface Ru": [2.28]}, "height_over_the_clean_face's_outermost_heavy_atom_ang": 2.3, "binding_energy_eV": {"r²SCAN": 284.09, "RPBE": 284.06, "PBEsol": 284.14}, "shifts": [{"from": "free CH4's C bonded to 4 H", "eV": {"r²SCAN": -1.71, "RPBE": -1.92, "PBEsol": -1.52}, "initial-state_part_in_r²SCAN_eV": 2.24, "final-state_part_in_r²SCAN_eV": -3.95}], "in_r²SCAN": {"bader_charge_without_and_with_the_hole_e": [-0.15, -1.22], "species'_gain_of_bader_electrons_with_the_hole": 0.8, "correction_for_the_hole's_images_already_included_eV": -0.01}}, {"line": "O 1s", "atom": "O6", "which_is": "O in C5H7CuO2, bonded to C and Cu", "atoms_like_it_with_itself": 1, "bond_lengths_ang": {"C": [1.26], "Cu": [1.9]}, "height_over_the_clean_face's_outermost_heavy_atom_ang": 3.2, "binding_energy_eV": {"r²SCAN": 531.19, "RPBE": 531.1, "PBEsol": 531.22}, "shifts": [{"from": "free H2O's O bonded to 2 H", "eV": {"r²SCAN": -3.66, "RPBE": -3.93, "PBEsol": -3.51}, "initial-state_part_in_r²SCAN_eV": 1.22, "final-state_part_in_r²SCAN_eV": -4.88}], "in_r²SCAN": {"bader_charge_without_and_with_the_hole_e": [-1.2, -0.75], "species'_gain_of_bader_electrons_with_the_hole": 0.88, "correction_for_the_hole's_images_already_included_eV": -0.01}}, {"line": "C 1s", "atom": "C7", "which_is": "C in C5H7CuO2, bonded to O and 2 C", "atoms_like_it_with_itself": 2, "bond_lengths_ang": {"O": [1.26], "C": [1.43, 1.5]}, "height_over_the_clean_face's_outermost_heavy_atom_ang": 3.0, "binding_energy_eV": {"r²SCAN": 285.79, "RPBE": 285.61, "PBEsol": 285.77}, "shifts": [{"from": "free CH4's C bonded to 4 H", "eV": {"r²SCAN": -0.01, "RPBE": -0.36, "PBEsol": 0.1}, "initial-state_part_in_r²SCAN_eV": 4.68, "final-state_part_in_r²SCAN_eV": -4.69}], "in_r²SCAN": {"bader_charge_without_and_with_the_hole_e": [0.88, -0.34], "species'_gain_of_bader_electrons_with_the_hole": 0.95, "range_of_the_like_atoms'_initial-state_shifts_from_this_one_eV": [0.0, 0.05], "correction_for_the_hole's_images_already_included_eV": 0.0}}, {"line": "C 1s", "atom": "C8", "which_is": "C in C5H7CuO2, bonded to 3 H and C", "atoms_like_it_with_itself": 1, "bond_lengths_ang": {"H": [1.09, 1.1, 1.1], "C": [1.5]}, "height_over_the_clean_face's_outermost_heavy_atom_ang": 3.6, "binding_energy_eV": {"r²SCAN": 285.01, "RPBE": 284.94, "PBEsol": 284.88}, "shifts": [{"from": "free CH4's C bonded to 4 H", "eV": {"r²SCAN": -0.78, "RPBE": -1.03, "PBEsol": -0.79}, "initial-state_part_in_r²SCAN_eV": 2.09, "final-state_part_in_r²SCAN_eV": -2.87}], "in_r²SCAN": {"bader_charge_without_and_with_the_hole_e": [-0.03, -1.14], "species'_gain_of_bader_electrons_with_the_hole": 0.73, "correction_for_the_hole's_images_already_included_eV": -0.05}}, {"line": "C 1s", "atom": "C9", "which_is": "C in C5H7CuO2, bonded to 3 H and C", "atoms_like_it_with_itself": 1, "bond_lengths_ang": {"H": [1.09, 1.1, 1.13], "C": [1.51]}, "height_over_the_clean_face's_outermost_heavy_atom_ang": 2.6, "binding_energy_eV": {"r²SCAN": 284.88, "RPBE": 284.81, "PBEsol": 284.78}, "shifts": [{"from": "free CH4's C bonded to 4 H", "eV": {"r²SCAN": -0.92, "RPBE": -1.17, "PBEsol": -0.89}, "initial-state_part_in_r²SCAN_eV": 2.64, "final-state_part_in_r²SCAN_eV": -3.56}], "in_r²SCAN": {"bader_charge_without_and_with_the_hole_e": [-0.07, -1.12], "species'_gain_of_bader_electrons_with_the_hole": 0.67, "correction_for_the_hole's_images_already_included_eV": -0.01}}, {"line": "O 1s", "atom": "O10", "which_is": "O in C5H7CuO2, bonded to C, and to Ru of the surface", "atoms_like_it_with_itself": 1, "bond_lengths_ang": {"C": [1.28], "surface Ru": [2.1]}, "height_over_the_clean_face's_outermost_heavy_atom_ang": 2.1, "binding_energy_eV": {"r²SCAN": 530.77, "RPBE": 530.73, "PBEsol": 530.88}, "shifts": [{"from": "free H2O's O bonded to 2 H", "eV": {"r²SCAN": -4.08, "RPBE": -4.3, "PBEsol": -3.85}, "initial-state_part_in_r²SCAN_eV": 1.16, "final-state_part_in_r²SCAN_eV": -5.24}], "in_r²SCAN": {"bader_charge_without_and_with_the_hole_e": [-1.12, -0.72], "species'_gain_of_bader_electrons_with_the_hole": 0.79, "correction_for_the_hole's_images_already_included_eV": 0.0}}, {"line": "Ru 3d5/2", "atom": "Ru11", "which_is": "surface Ru bonded to 9 Ru, and to 2 C of the species", "atoms_like_it_with_itself": 1, "bond_lengths_ang": {"Ru": "2.64 to 2.76", "species C": [2.24, 2.38]}, "height_over_the_clean_face's_outermost_heavy_atom_ang": 0.1, "binding_energy_eV": {"r²SCAN": 279.7, "RPBE": 279.73, "PBEsol": 279.74}, "shifts": [{"from": "the substrate's own line", "eV": {"r²SCAN": -0.29, "RPBE": -0.27, "PBEsol": -0.25}, "initial-state_part_in_r²SCAN_eV": -0.3, "final-state_part_in_r²SCAN_eV": 0.01}], "in_r²SCAN": {"bader_charge_without_and_with_the_hole_e": [0.05, -0.23], "correction_for_the_hole's_images_already_included_eV": 0.0}}, {"line": "Ru 3d5/2", "atom": "Ru12", "which_is": "surface Ru bonded to H and 9 Ru", "atoms_like_it_with_itself": 2, "bond_lengths_ang": {"H": [2.02], "Ru": "2.56 to 2.76"}, "height_over_the_clean_face's_outermost_heavy_atom_ang": 0.0, "binding_energy_eV": {"r²SCAN": 279.65, "RPBE": 279.66, "PBEsol": 279.68}, "shifts": [{"from": "the substrate's own line", "eV": {"r²SCAN": -0.35, "RPBE": -0.34, "PBEsol": -0.31}, "initial-state_part_in_r²SCAN_eV": -0.29, "final-state_part_in_r²SCAN_eV": -0.06}], "in_r²SCAN": {"bader_charge_without_and_with_the_hole_e": [0.02, -0.25], "correction_for_the_hole's_images_already_included_eV": 0.0}}, {"line": "Ru 3d5/2", "atom": "Ru13", "which_is": "surface Ru bonded to 9 Ru, and to O of the species", "atoms_like_it_with_itself": 3, "bond_lengths_ang": {"Ru": "2.58 to 2.77", "species O": [2.1]}, "height_over_the_clean_face's_outermost_heavy_atom_ang": 0.0, "binding_energy_eV": {"r²SCAN": 279.88, "RPBE": 279.9, "PBEsol": 279.92}, "shifts": [{"from": "the substrate's own line", "eV": {"r²SCAN": -0.11, "RPBE": -0.1, "PBEsol": -0.07}, "initial-state_part_in_r²SCAN_eV": -0.08, "final-state_part_in_r²SCAN_eV": -0.03}], "in_r²SCAN": {"bader_charge_without_and_with_the_hole_e": [0.18, -0.12], "range_of_the_like_atoms'_initial-state_shifts_from_this_one_eV": [0.0, 0.07], "correction_for_the_hole's_images_already_included_eV": 0.0}}, {"line": "Ru 3d5/2", "atom": "Ru14", "which_is": "surface Ru bonded to 9 Ru, and to C of the species", "atoms_like_it_with_itself": 1, "bond_lengths_ang": {"Ru": "2.61 to 2.74", "species C": [2.28]}, "height_over_the_clean_face's_outermost_heavy_atom_ang": 0.1, "binding_energy_eV": {"r²SCAN": 279.72, "RPBE": 279.74, "PBEsol": 279.76}, "shifts": [{"from": "the substrate's own line", "eV": {"r²SCAN": -0.27, "RPBE": -0.25, "PBEsol": -0.23}, "initial-state_part_in_r²SCAN_eV": -0.25, "final-state_part_in_r²SCAN_eV": -0.02}], "in_r²SCAN": {"bader_charge_without_and_with_the_hole_e": [0.07, -0.22], "correction_for_the_hole's_images_already_included_eV": 0.0}}], "agreement_of_the_functionals": {"shifts_whose_sign_they_agree_on": 11, "shifts_whose_sign_they_disagree_on": 1, "other_shifts_within_0.1_eV_of_zero_in_one_or_more": 2, "their_mean_span": "0.28 eV, or 17% of the shifts' mean size"}, "clean_face's_top_atoms'_binding_energies_in_r²SCAN_eV": ["Ru bonded to 9 Ru, 0.0 Å deep: 279.65", "Ru bonded to 12 Ru, 2.0 Å deep: 280.16"], "structure": {"about": "In Å, with z along the outward normal. The atoms with lines are numbered, and the rest of the species and the slab's nearest atoms follow.", "cell_ang": [[10.788, 0.0, 0.0], [-5.394, 9.343, 0.0], [0.0, 0.0, 22.0]], "atoms": ["Cu1 0.00 0.00 0.00", "O2 -4.17 -0.78 0.03", "O3 -2.62 1.61 0.15", "C4 -5.17 0.06 0.11", "C5 -0.14 -3.61 0.34", "O6 -0.18 -1.40 1.27", "C7 0.42 -2.48 1.03", "C8 1.80 -2.68 1.60", "C9 -2.02 -5.26 0.63", "O10 -2.46 -2.96 0.12", "Ru11 -5.37 1.41 -1.84", "Ru12 -6.77 -0.96 -1.96", "Ru13 -2.68 -3.25 -1.95", "Ru14 0.06 -3.29 -1.90", "C -1.57 -3.88 0.22", "H -1.65 -6.12 0.00", "H -1.62 -5.49 1.62", "H -3.11 -5.31 0.64", "H 0.44 -4.52 0.52", "H 2.43 -3.27 0.94", "H 1.70 -3.21 2.55", "H 2.25 -1.71 1.80", "C -6.45 -0.54 0.63", "C -4.98 1.49 0.37", "C -3.67 1.94 0.75", "C -3.51 2.78 1.99", "H -6.84 -1.40 0.01", "H -6.20 -1.06 1.57", "H -7.25 0.18 0.79", "H -5.79 1.93 0.93", "H -4.44 3.25 2.30", "H -2.74 3.53 1.82", "H -3.17 2.13 2.80", "Ru -1.36 -5.64 -1.95", "Ru -4.03 -0.94 -1.99", "Ru -2.64 1.39 -1.96", "Ru 0.05 1.43 -1.99", "Ru -8.08 -0.17 -4.02", "Ru -6.72 -2.52 -4.01", "Ru -1.31 -0.95 -2.00", "Ru -4.02 -2.51 -4.02", "Ru 1.36 -0.94 -1.99", "Ru -1.32 -2.52 -4.02", "Ru -2.68 -4.84 -4.02", "Ru -5.38 -0.16 -4.02", "Ru 0.02 -4.85 -4.00", "Ru 1.37 -2.51 -4.03", "Ru -6.71 2.16 -3.99", "Ru -4.03 2.16 -4.01", "Ru 1.39 -5.61 -2.00", "Ru 2.73 -3.30 -1.98", "Ru -8.12 1.38 -1.98", "Ru -5.39 -3.33 -1.99", "Ru -4.07 -5.64 -2.00", "Ru -6.71 -5.61 -1.98"]}, "run_times": ["the ground state of a slab in VASP, in PBEsol and then RPBE and then r²SCAN (93 atoms): 2,275 s on 16 vCPUs (Intel Xeon).", "a core hole of a slab in VASP, in PBEsol and then RPBE and then r²SCAN, 14 runs (93 atoms): 1,587 to 3,964 s each on 16 vCPUs (AMD EPYC, Intel Xeon)."]}